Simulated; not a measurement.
{"film": "amorphous InGaZnO₄ (cooled at 270 K/ps)", "defect": "one H in an oxygen vacancy", "method": "Plane-wave PAW DFT in VASP 6.6.1, with the potentials In_d, Ga_d_GW, Zn, O and H, at 450 eV, in a periodic amorphous cell of about 72 metal atoms, made self-consistent at the one k-point (¼, ¼, ¼). Each run begins with a rough one in PBEsol, which in a charged cell gives a BRMIX warning, as it starts from neutral atoms. Every run is a single point at a structure that r²SCAN relaxed in our DFT code, in a cell that a learned potential had quenched. A defect's structure is a minimum from a search about one site. It needn't be the lowest there, nor its charge the stable one. The cell has one defect for about 100 O, and a uniform background cancels any charge. Its O are matched to the perfect film's by the least movement, which also names any vacant site, and a distance from the defect is from the nearest of that site and its H. r²SCAN and LAK are meta-GGAs, and HSE06 is a screened hybrid. A quadrupole coupling, as NMR sees it, is C_Q = eQV_zz/h, where V_zz is the largest principal value in size of the electric field gradient at the nucleus, with the atoms at rest and no spin. η is that tensor's asymmetry, from 0 to 1, and near 1 the sign of C_Q means little. Q is 2.85783 for ²H, −25.58 for ¹⁷O, 772 for ¹¹⁵In, 107 for ⁷¹Ga and 122 for ⁶⁷Zn, in mb (Pyykkö, Mol. Phys. 116, 1328, 2018), the last good to 8%. The cores are frozen, so their polarisation is left out. The atoms described are any H, any hydroxyl's O, the nearest metal to any H on metal and, where electrons are trapped, the nearby metal or pair of metals whose spheres gain most s electrons in r²SCAN. Beside an H, those must also match the metals that hold the electrons in our DFT code. If that leaves no O or no metal, the most changed one is added, which is that within 4 Å whose 1s level the defect moves most, up or down. In, Ga and Zn count as bonded to O within 2.65, 2.35 and 2.5 Å, and to H within 2.45, 2.2 and 2.25, and H to O within 1.3.", "film's_making": "The film is modelled by 8 cubic, periodic and stoichiometric cells of 168 atoms, with no surface and no hydrogen of their own. A learned potential cooled each from a melt, at 270 K/ps from 1,900 to 700 K, at no pressure. r²SCAN relaxed the cells to zero pressure, though a cube keeps a shear stress of about 1 GPa, and aged them: it put a vacancy (neutral, and +2) or a proton at each O, or a hydride beside each metal atom, relaxed, undid that and relaxed again, and kept any form that was over 0.04 eV lower with no O–O or metal–metal bond. A wider search can still find lower ones. A sputtered or ALD film isn't made so, and its structure may differ.", "known_errors": "Against PySCF's r²SCAN with all electrons in 11 small molecules, the gradients at In, Ga and Zn were on average 10 to 12% too small with the usual potentials, and 2 to 4% with semicore ones, which free the next s and p shells. With either they were about 4% too small at O, and 3% too large at H. In four cells of amorphous InGaZnO₄, semicore potentials raised In's by 10%, Ga's by 9% and Zn's by 4%. No value here is corrected for that. In five defects' cells with the usual potentials, a cutoff of 600 eV or four k-points moved an element's in r²SCAN by under 1% on average. No larger cell was tried, and no second code has repeated a film.", "lab_check": "Against seven measured couplings of Zn, Ga and O in crystalline oxides and hydroxides, r²SCAN's median miss was 20%, which misses our bar of 15%, LAK's 20% and HSE06's 18%. r²SCAN's were 20 to 26% too small at three Ga, 43% at the one Zn, and up to 17% too large at three O. With semicore potentials, which we tried afterwards, its median miss was 18%. We found none at In or H, or in a film.", "series": "Quadrupole couplings: single H atoms in oxygen vacancies in amorphous InGaZnO₄ (cooled at 270 K/ps)", "cell": {"name": "cell 5, site 112", "atoms_with_no_defect": "In24 Ga24 Zn24 O96", "side_Å": 12.91, "film's_density_g/cm³": 5.75}, "charge": "+1", "hydrogen_is": "H on metal", "metals_about_the_vacant_site_in_the_perfect_film": "In2Ga2", "atoms_within_4_Å_of_the_defect_or_described_below,_by_their_numbers_in_this_cell,_xyz_in_Å": "the vacant site: -0.24 -0.08 0.40; H 167: 0.00 0.00 0.00; Ga 39: -0.34 0.96 -1.24; In 13: -0.95 1.40 1.79; O 84: -2.56 0.21 1.29; O 78: -0.69 2.45 -0.11; O 74: 2.26 -0.32 1.14; Ga 34: 1.39 -1.90 1.14; O 117: 0.87 -2.39 -0.52; O 109: -1.76 -0.01 -1.95; In 4: -2.74 -0.93 -0.38; O 115: 0.01 0.25 3.25; O 79: 0.68 1.49 -2.61; O 97: 0.15 -2.52 2.37; O 163: -2.22 -2.85 0.20; O 81: 0.83 2.72 2.13; In 2: 2.10 1.12 2.66; O 159: 2.27 2.77 -0.39; Zn 66: 2.48 1.71 -2.00; Zn 49: -0.67 -3.54 -0.96; In 15: 2.40 -2.11 -1.93; Ga 38: 0.90 3.64 0.43; Ga 45: -0.48 -1.46 3.98; Zn 68: -1.61 -3.32 2.02; O 92: 3.36 -0.06 -1.93", "nuclei": [{"nucleus": "²H of atom 167", "is": "an H on metal", "neighbours_(and_how_many_O_each_metal_has)": "Ga at 1.60 Å (3 O); nearest O at 2.54 and 2.55 Å", "C_Q_MHz": {"r²SCAN": 0.065, "LAK": 0.068, "HSE06": 0.066}, "η": {"r²SCAN": 0.13, "LAK": 0.12, "HSE06": 0.13}}, {"nucleus": "¹⁷O of atom 159", "is": "the most changed O within 4 Å", "neighbours_(and_how_many_O_each_metal_has)": "Ga at 1.83 Å (5 O), Zn at 1.90 Å (4 O), Zn at 1.94 Å (4 O)", "from_the_defect_Å": 3.6, "in_the_perfect_film": "Ga at 1.95 Å (5 O), Zn at 2.02 Å (5 O), Zn at 2.04 Å (4 O), In at 2.25 Å (5 O)", "moved_from_there_Å": 0.48, "in_the_perfect_film_in_r²SCAN": {"C_Q_MHz": 1.87, "η": 0.89}, "C_Q_MHz": {"r²SCAN": 4.49, "LAK": 4.23, "HSE06": 4.64}, "η": {"r²SCAN": 0.63, "LAK": 0.65, "HSE06": 0.66}}, {"nucleus": "⁷¹Ga of atom 39", "is": "the nearest metal to an H on metal", "neighbours": "O at 1.78, 1.86 and 1.90 Å; H at 1.60 Å; nearest metal Zn at 3.02 Å", "from_the_defect_Å": 1.6, "in_the_perfect_film": "O at 1.77, 1.83, 1.85 and 1.92 Å; nearest metal In at 2.98 Å", "moved_from_there_Å": 0.18, "in_the_perfect_film_in_r²SCAN": {"C_Q_MHz": 28.2, "η": 0.55}, "C_Q_MHz": {"r²SCAN": -25.2, "LAK": -25.1, "HSE06": -26.5}, "η": {"r²SCAN": 0.53, "LAK": 0.54, "HSE06": 0.53}}], "other_atoms_within_4_Å": {"columns": "the atom (and its neighbours), its distance from the defect in Å, C_Q in MHz in the perfect film in r²SCAN, the same here in r²SCAN, LAK and HSE06, and η here in r²SCAN", "rows": ["In 13 (5 O, was 6 O) 2.15 -147 230 227 242 0.21", "O 84 (In2Zn) 2.50 2.19 4.49 4.09 4.79 0.52", "O 78 (In2Ga2) 2.54 2.67 1.73 1.64 1.76 0.84", "O 74 (In2Ga) 2.55 5.22 4.74 4.44 4.95 0.45", "Ga 34 (4 O) 2.56 16.4 31.3 31.6 32.5 0.36", "O 117 (InGaZn) 2.59 5.36 5.68 5.35 5.87 0.30", "O 109 (InGa2) 2.63 4.52 4.73 4.42 4.94 0.40", "In 4 (5 O) 2.75 258 243 241 256 0.73", "O 115 (In2GaZn, was InGaZn) 2.89 4.48 -3.58 -3.36 -3.78 0.64", "O 79 (GaZn2) 3.08 4.04 -3.79 -3.57 -4.01 0.94", "O 97 (InGa2Zn) 3.15 -3.02 -2.57 -2.42 -2.70 0.71", "O 163 (In2Zn2) 3.41 -2.56 2.75 -2.59 2.92 0.99", "O 81 (In2GaZn) 3.47 1.59 -2.74 -2.62 -2.88 0.70", "In 2 (5 O) 3.47 189 -221 -221 -234 0.54", "Zn 66 (4 O) 3.62 17.5 14.1 14.3 14.2 0.57", "Zn 49 (4 O) 3.73 14.5 -13.0 13.2 -13.5 1.00", "In 15 (6 O) 3.73 208 -245 -243 -260 0.99", "Ga 38 (5 O) 3.78 20.3 -19.7 -19.8 -20.6 0.81", "Ga 45 (5 O) 3.85 24.6 20.4 20.4 21.0 0.05", "Zn 68 (4 O) 3.87 16.0 16.8 17.1 17.2 0.72", "O 92 (In2Zn2) 3.88 -2.71 -2.38 -2.25 -2.46 0.61"]}, "run_times": ["r²SCAN ground state, with core levels and field gradients, in VASP, 2 runs (168 atoms): 610 to 855 s each on 16 vCPUs (Intel Xeon).", "LAK ground state, with core levels and field gradients, in VASP (168 atoms): 876 s on 16 vCPUs (AMD EPYC).", "HSE06 ground state, with core levels and field gradients, in VASP (168 atoms): 3,064 s on 16 vCPUs (AMD EPYC)."]}